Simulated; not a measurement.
{"reaction": "[Pb(H₂O)₆]²⁺ + C₃H₃N₂⁻ ⇌ [Pb(C₃H₄N₂)(OH)(H₂O)₂]⁺ + 3 H₂O", "what": "Binding of C₃H₃N₂⁻, to give Pb(II) with 1 × imidazole, at a net charge of +1", "ligand": {"name": "imidazole", "as_a_neutral_molecule": "C₃H₄N₂", "SMILES_without_its_movable_protons,_and_with_its_donors_numbered": "c1c[n-:1]c[n:2]1"}, "about": "An equilibrium in water at 25 °C and infinite dilution, of the sort that decides what wet etches, cleans and polishes dissolve and keep in solution. A complex here has one central atom, and is given in its lowest form found, with whatever number of bound waters that has. Ions and ligands are crossed to fill series, so many of these species would really precipitate, polymerise or react further, or form too slowly to be seen, and none of that is considered.", "series": ["Binding of C₃H₃N₂⁻, to give M(II) with 1 × imidazole, at a net charge of +1", "Binding of L, with a charge of −1, to give Pb(II) with 1 × L, at a net charge of +1", "Binding of C₃H₃N₂⁻, to give Pb(II) with n × imidazole, at a net charge of +2 − n"], "method": {"solvent": "There are two models of the water, both inside a continuum. The fuller one gives each solute 12 explicit outer waters, beyond any that are bound to its centre. The other has no outer waters. The continuum has no hydrogen bonds, and hydrates small or highly charged ions too weakly, so without outer waters a reaction that neutralises charge is often too favourable by many powers of ten.", "structures": "The learned potential OrbMol-v2, with a cheap continuum and corrections from DFT, searched the number of bound waters, the donors, the protons' places, the shape and the conformation. The lowest forms were then relaxed in B3LYP-D4 by PySCF, in C-PCM water with SMD's radii, with def2-SVP on H to F, def2-TZVP on heavier atoms (less the main groups' f functions), and diffuse functions on N, chalcogens and halogens. They were ranked by their free energy in ωB97M-V, the main method, less 8 kJ/mol for each bound water, which is our estimate of its gain from outer waters. The lowest was given outer waters, as were any close second and any likely form with one or two more bound waters, which may last only among outer ones. The lowest of those was then taken, by that method and the potential's vibrations, or by DFT's own where those were in doubt. It's used in every method. The model with no outer waters uses the form from which that cluster was begun, which needn't be its own lowest. Except under its clusters, a species is described below as it is with no outer waters.", "outer_waters": "The learned potential searched about 250 arrangements of the outer waters on that form, and B3LYP-D4 relaxed the whole of the likeliest cluster in which the solute keeps its protons and ligands. Its vibrations are from one-sided differences of DFT's forces, less the potential's estimate of their anharmonic error. A solute X has the chemical potential of X(H₂O)₁₂, less that of (H₂O)₁₂ at a twelfth of the liquid's concentration. One minimum so stands for the liquid's many arrangements. Bound waters may come off as it relaxes, which leaves more than 12 outer ones, and those further ones are subtracted at water's own chemical potential. The solute's conformation isn't searched again among the waters, so it may keep an inner hydrogen bond that they would really open. A free ligand, or an ion with only water's ligands, usually has the mean of two or three independent searches. Any CCSD(T) value with outer waters is ωB97M-V's, plus what CCSD(T) changes in the reaction without them, in which each proton is for this counted as H₃O⁺ less H₂O. There is none if a species has another form among the waters.", "free_energies": "All methods share the terms for nuclear motion: a rigid rotor with B3LYP-D4's unscaled harmonic vibrations, from differences of its forces, with Grimme's free-rotor entropy for modes under about 100 cm⁻¹. Small imaginary wavenumbers, which waters' nearly free turns often give, count as real. The terms include the spin's multiplicity and the symmetry number, which for a complex and its clusters is that of its donors on the nearest ideal polyhedron, halved if it's chiral and its ligand isn't. A linear complex has the whole molecule's, if that is larger. Other forms, conformers and orbital degeneracy aren't counted. Solutes are at 1 mol/L, and water is the pure liquid.", "energies": "Final energies are single points by PySCF, in the def2-TZVPD basis with density fitting, in SMD's continuum of water at 25 °C, with SMD18's radii for Br and I and at least 2 Å for each metal. Elements past Kr have def2's scalar-relativistic core potentials, and there is no other relativity, no spin–orbit coupling and no counterpoise correction. The second continuum is C-PCM, with 1.2 times the van der Waals radii (1.32 Å for H, and at least 2.4 Å for metals) and no surface tensions. The values in a vacuum are on the same structures. There most ions with two or more negative charges don't bind their last electrons, which only the basis holds in. CCSD(T) is a composite estimate of its basis limit in a vacuum, with ωB97M-V's solvation energy added: Hartree–Fock in quadruple zeta, MP2's correlation extrapolated from triple and quadruple zeta (both by PySCF), and Psi4's DLPNO-CCSD(T) less its local MP2 in triple zeta, with its normal cut-offs, but for a tight one on pairs and looser ones on triples. The bases are jun-cc-pV(n+d)Z for H, B to F and Al to Cl, cc-pwCVnZ for the d block, and aug-cc-pwCVnZ less its highest diffuse shell for the heavier p block, with core potentials from Cu on. The d block's outer cores and the heavier p block's d shells are correlated, and other cores are frozen. On 14 small reactions of ours, the local approximation was 0.014 eV (0.6% of their mean size) from canonical CCSD(T) on average, and at most 0.04 eV (3%), and bound every complex a little too weakly.", "water": "With outer waters, a water molecule's chemical potential is the step from (H₂O)₁₂ to (H₂O)₁₃, by the means of about 16 searches of each. Without them, it's that of one molecule in the continuum, at 55.34 mol/L.", "properties": "Charges, spins and Wiberg's bond orders are of ωB97M-V's orbitals in SMD, in intrinsic atomic orbitals that are built on the free atoms' Hartree–Fock orbitals. The frontier levels are that calculation's too, where the lowest empty one is often a diffuse state, and the dipole is about the centre of mass.", "tests": "Of 464 species that were searched again with twice the starts, 13 came out over 14 kJ/mol lower with outer waters, which is 2.5 powers of ten in a constant, and 13 as much higher. The largest fall was 25 kJ/mol. Of 925 searches of outer waters on ions that had several, 1 ended over 25 kJ/mol above their middle one, or the lower of two. Such a stray is left out, but wouldn't be noticed in a complex with a ligand, which nearly always has only one. In 189 reactions with no outer waters, ωB97M-V/def2-QZVPPD was 2.9 kJ/mol from the main method on average (4.2% of their free energies' mean size). In 189 reactions with no outer waters, ωB97M-V by Psi4 was 0.9 kJ/mol from the main method on average (1.3% of their free energies' mean size).", "runs": "The runs below include those on rival forms, whose warnings needn't apply to the forms that are used."}, "results": [{"model": "with 12 outer waters", "equation": "[Pb(H₂O)₆]²⁺ + C₃H₃N₂⁻ ⇌ [Pb(C₃H₄N₂)(OH)(H₂O)₂]⁺ + 3 H₂O", "known_error": "Against 553 binding constants that were measured, or follow from measured constants, ωB97M-V's values with 12 outer waters were 2.5 powers of ten off on average (50% of their mean size), with a mean error of +1.8. The other methods' average misses were: PBE0-D3(BJ) 3.3, r²SCAN-D4 2.9, CCSD(T) 2.5 (on 131). Between like-charged cases that differ only in the ion or the ligand, the 2741 changes were off by 67% of their measured mean size, and 92% of the 1754 of a power of ten or more had the right sign. Within one oxidation state, the 2708 changes were off by 67% of their measured mean size, and 92% of the 1736 of a power of ten or more had the right sign. The check of ωB97M-V, whose marks were 2 powers of ten, 50% and 85%, was missed. For the 270 with a ligand that we class, like this one, as binding by one donor, the mean error was +0.3, with a standard deviation of 1.9. For the 137 with this case's charges, the mean error was +1.3, with a standard deviation of 2.0. For the 24 with this ion, the mean error was +0.6, with a standard deviation of 2.6. For the 24 with this ligand, the mean error was +1.0, with a standard deviation of 1.2.", "scatter": "Independent searches of one solute's outer waters scatter by about 6 kJ/mol, which here is a standard deviation of about 1.4 in the value.", "log₁₀ K of binding": {"ωB97M-V": 10.9, "PBE0-D3(BJ)": 10.7, "r²SCAN-D4": 11.0}, "agreement": "The 3 methods agree in sign, and span 0.3, or 3% of ωB97M-V's value. They share the structures and the model of the water, whose errors aren't in that spread."}, {"model": "with no outer waters", "equation": "[Pb(H₂O)₆]²⁺ + C₃H₃N₂⁻ ⇌ [Pb(C₃H₄N₂)(OH)(H₂O)₂]⁺ + 3 H₂O", "known_error": "Against 553 binding constants that were measured, or follow from measured constants, ωB97M-V's values with no outer waters were 9.3 powers of ten off on average (185% of their mean size), with a mean error of +9.3. The other methods' average misses were: PBE0-D3(BJ) 10.0, r²SCAN-D4 10.1, LC-ωPBE-D3(BJ) 10.4, CCSD(T) 9.1 (on 188). Between like-charged cases that differ only in the ion or the ligand, the 2741 changes were off by 121% of their measured mean size, and 93% of the 1754 of a power of ten or more had the right sign. Within one oxidation state, the 2708 changes were off by 120% of their measured mean size, and 93% of the 1736 of a power of ten or more had the right sign. The check of ωB97M-V, whose marks were 2 powers of ten, 50% and 85%, was missed. For the 270 with a ligand that we class, like this one, as binding by one donor, the mean error was +6.9, with a standard deviation of 5.1. For the 137 with this case's charges, the mean error was +7.7, with a standard deviation of 4.2. For the 24 with this ion, the mean error was +7.2, with a standard deviation of 5.2. For the 24 with this ligand, the mean error was +1.2, with a standard deviation of 1.1.", "log₁₀ K of binding": {"ωB97M-V": 14.0, "PBE0-D3(BJ)": 15.4, "r²SCAN-D4": 14.4, "LC-ωPBE-D3(BJ)": 17.2, "CCSD(T)": 15.6}, "agreement": "The 5 methods agree in sign, and span 3.2, or 23% of ωB97M-V's value. They share the structures and the model of the water, whose errors aren't in that spread.", "in_another_continuum": {"ωB97M-V in C-PCM": 19.5}}], "free_energy's_parts_kJ_per_mol": {"ωB97M-V energy in a vacuum": -846.5, "ωB97M-V SMD solvation": 799.2, "B3LYP-D4 nuclear motion, with spin and symmetry": -32.8, "total with no outer waters": -80.1, "ωB97M-V change to the model with outer waters": 17.6, "total with 12 outer waters": -62.4}, "species": [{"species": "[Pb(H₂O)₆]²⁺", "spin": "singlet", "coordination_number": 6, "shape": "distorted pentagonal pyramidal", "bonds_to_the_centre": [{"donor": "H₂O", "B3LYP-D4_lengths_Å": [2.496, 2.624, 2.641, 2.651, 2.682, 2.748], "ωB97M-V_bond_orders": [0.26, 0.2, 0.2, 0.19, 0.18, 0.15]}], "ωB97M-V_charges_e": {"Pb": 1.35, "H₂O, on average": 0.11}, "most_positive_proton": {"on": "O", "ωB97M-V_charge_e": 0.43, "B3LYP-D4_bond_length_Å": 0.972}, "ωB97M-V_levels_eV": {"highest filled": -10.929, "lowest empty": 0.47}, "ωB97M-V_dipole_D": 7.43, "ωB97M-V_SMD_solvation_energy_kJ_per_mol": -942.1, "CCSD_T1_diagnostic": 0.0107, "B3LYP-D4_zero_point_energy_kJ_per_mol": 370.8, "symmetry_number": 5, "searched": {"relaxations by the learned potential": 264, "constitutions ranked by DFT": 13, "forms that DFT began to relax": 8}, "other_forms": [{"form": "[Pb(H₂O)₅]²⁺", "spin": "singlet", "shape": "square pyramidal", "donors": {"H₂O": 5}, "free_energy_above_it_with_no_outer_waters_kJ_per_mol": {"ωB97M-V": -4.6, "PBE0-D3(BJ)": -6.3, "r²SCAN-D4": -2.1, "LC-ωPBE-D3(BJ)": -7.9}}, {"form": "[Pb(H₂O)₄]²⁺", "spin": "singlet", "shape": "seesaw", "donors": {"H₂O": 4}, "free_energy_above_it_with_no_outer_waters_kJ_per_mol": {"ωB97M-V": -4.3, "PBE0-D3(BJ)": -5.6, "r²SCAN-D4": 0.9, "LC-ωPBE-D3(BJ)": -10.1}}, {"form": "[Pb(H₂O)₃]²⁺", "spin": "singlet", "shape": "trigonal pyramidal", "donors": {"H₂O": 3}, "free_energy_above_it_with_no_outer_waters_kJ_per_mol": {"ωB97M-V": -1.7, "PBE0-D3(BJ)": -2.8, "r²SCAN-D4": 7.3, "LC-ωPBE-D3(BJ)": -9.8}}], "forms_compared_with_outer_waters": {"about": "Each is from its own search, and as DFT left it. Their free energies are by ωB97M-V and the learned potential's vibrations, and are unsure by about 10 kJ/mol. ", "forms": [{"form": "[Pb(H₂O)₆]²⁺", "spin": "singlet", "shape": "pentagonal pyramidal", "donors": {"H₂O": 6}, "free_energy_kJ_per_mol": 0}, {"form": "[Pb(H₂O)₅]²⁺", "spin": "singlet", "shape": "square pyramidal", "donors": {"H₂O": 5}, "free_energy_kJ_per_mol": 2}, {"form": "[Pb(H₂O)₇]²⁺", "spin": "singlet", "shape": "pentagonal bipyramidal", "donors": {"H₂O": 7}, "free_energy_kJ_per_mol": 9}]}, "its_clusters_with_outer_waters": [{"hydrogen_bonds_given_to_the_outer_waters": 11, "hydrogen_bonds_taken_from_them": 6, "ωB97M-V_charge_on_them_e": 0.38, "B3LYP-D4_bonds_to_the_centre_Å": {"H₂O": [2.484, 2.65, 2.679, 2.708, 2.711, 2.745]}, "ωB97M-V_chemical_potential_less_that_with_no_outer_waters_kJ_per_mol": 3.3}, {"its_form_in_this_cluster": {"form": "[Pb(H₂O)₅]²⁺", "spin": "singlet", "shape": "square pyramidal", "donors": {"H₂O": 5}}, "hydrogen_bonds_given_to_the_outer_waters": 10, "hydrogen_bonds_taken_from_them": 4, "ωB97M-V_charge_on_them_e": 0.47, "B3LYP-D4_bonds_to_the_centre_Å": {"H₂O": [2.477, 2.546, 2.612, 2.627, 2.678]}, "ωB97M-V_chemical_potential_less_that_with_no_outer_waters_kJ_per_mol": 5.2}]}, {"species": "C₃H₃N₂⁻", "spin": "singlet", "ωB97M-V_most_negative_donor's_charge_e": -0.58, "ωB97M-V_levels_eV": {"highest filled": -7.769, "lowest empty": 1.489}, "ωB97M-V_dipole_D": 1.73, "ωB97M-V_SMD_solvation_energy_kJ_per_mol": -265.9, "CCSD_T1_diagnostic": 0.0125, "B3LYP-D4_zero_point_energy_kJ_per_mol": 152.1, "symmetry_number": 2, "searched": {"relaxations by the learned potential": 132, "constitutions ranked by DFT": 1, "forms that DFT began to relax": 1}, "its_clusters_with_outer_waters": [{"hydrogen_bonds_given_to_the_outer_waters": 0, "hydrogen_bonds_taken_from_them": 4, "ωB97M-V_charge_on_them_e": -0.36, "ωB97M-V_chemical_potential_less_that_with_no_outer_waters_kJ_per_mol": 6.2}, {"hydrogen_bonds_given_to_the_outer_waters": 0, "hydrogen_bonds_taken_from_them": 4, "ωB97M-V_charge_on_them_e": -0.37, "ωB97M-V_chemical_potential_less_that_with_no_outer_waters_kJ_per_mol": -1.5}, {"hydrogen_bonds_given_to_the_outer_waters": 0, "hydrogen_bonds_taken_from_them": 4, "ωB97M-V_charge_on_them_e": -0.36, "ωB97M-V_chemical_potential_less_that_with_no_outer_waters_kJ_per_mol": -8.1}]}, {"species": "[Pb(C₃H₄N₂)(OH)(H₂O)₂]⁺", "spin": "singlet", "coordination_number": 4, "shape": "seesaw", "opposite_each_other": ["H₂O and H₂O"], "bonds_to_the_centre": [{"donor": "ring N of C₃H₄N₂", "B3LYP-D4_lengths_Å": [2.456], "ωB97M-V_bond_orders": [0.37]}, {"donor": "OH", "B3LYP-D4_lengths_Å": [2.232], "ωB97M-V_bond_orders": [0.58]}, {"donor": "H₂O", "B3LYP-D4_lengths_Å": [2.637, 2.655], "ωB97M-V_bond_orders": [0.19, 0.19]}], "ωB97M-V_charges_e": {"Pb": 1.22, "C₃H₄N₂": 0.23, "OH": -0.66, "H₂O, on average": 0.1}, "the_ligands'_movable_protons_are_on": {"ring N": 1}, "most_positive_proton": {"on": "O", "ωB97M-V_charge_e": 0.423, "B3LYP-D4_bond_length_Å": 0.971}, "ωB97M-V_levels_eV": {"highest filled": -9.29, "lowest empty": 0.725}, "ωB97M-V_dipole_D": 13.03, "ωB97M-V_SMD_solvation_energy_kJ_per_mol": -316.5, "CCSD_T1_diagnostic": 0.014, "B3LYP-D4_zero_point_energy_kJ_per_mol": 344.4, "symmetry_number": 1, "searched": {"relaxations by the learned potential": 528, "constitutions ranked by DFT": 59, "forms that DFT began to relax": 15}, "other_forms": [{"form": "[Pb(C₃H₃N₂)(H₂O)₃]⁺", "spin": "singlet", "shape": "seesaw", "donors": {"ring N of C₃H₃N₂": 1, "H₂O": 3}, "free_energy_above_it_with_no_outer_waters_kJ_per_mol": {"ωB97M-V": 18.5, "PBE0-D3(BJ)": 19.3, "r²SCAN-D4": 22.5, "LC-ωPBE-D3(BJ)": 23.7}}, {"form": "[Pb(C₃H₄N₂)(OH)]⁺", "spin": "singlet", "shape": "bent", "donors": {"ring N of C₃H₄N₂": 1, "OH": 1}, "the_ligands'_movable_protons_are_on": {"ring N": 1}, "free_energy_above_it_with_no_outer_waters_kJ_per_mol": {"ωB97M-V": 3.9, "PBE0-D3(BJ)": 2.6, "r²SCAN-D4": 11.2, "LC-ωPBE-D3(BJ)": 0.0}}], "B3LYP-D4_harmonic_wavenumbers_cm⁻¹": "7 33 52 62 85 90 102 112 119 125 142 156 160 200 324 352 383 386 419 614 650 681 685 765 856 894 930 951 1068 1093 1133 1196 1276 1377 1451 1529 1571 1578 1578 3266 3274 3289 3593 3752 3754 3794 3832 3833", "B3LYP-D4_atoms_Å": "Pb 0.000 0.000 0.000; C 0.462 1.237 -4.454; C 0.772 0.467 -3.360; N -0.023 0.857 -2.302; C -0.798 1.841 -2.738; N -0.531 2.096 -4.036; H 0.849 1.250 -5.469; H 1.504 -0.332 -3.264; H -1.544 2.379 -2.156; O 1.491 -1.530 -0.648; O -1.712 -1.726 -1.066; O 2.251 1.374 0.003; H -0.990 2.805 -4.606; H 1.024 -2.355 -0.851; H -1.516 -1.836 -2.011; H -2.623 -1.390 -1.042; H 2.668 1.321 -0.872; H 2.087 2.321 0.141", "forms_compared_with_outer_waters": {"about": "Each is from its own search, and as DFT left it. Their free energies are by ωB97M-V and the learned potential's vibrations, and are unsure by about 10 kJ/mol. ", "forms": [{"form": "[Pb(C₃H₄N₂)(OH)(H₂O)₂]⁺", "spin": "singlet", "shape": "seesaw", "donors": {"ring N of C₃H₄N₂": 1, "OH": 1, "H₂O": 2}, "the_ligands'_movable_protons_are_on": {"ring N": 1}, "free_energy_kJ_per_mol": 0}, {"form": "[Pb(C₃H₄N₂)(OH)(H₂O)₃]⁺", "spin": "singlet", "shape": "square pyramidal", "donors": {"ring N of C₃H₄N₂": 1, "OH": 1, "H₂O": 3}, "the_ligands'_movable_protons_are_on": {"ring N": 1}, "free_energy_kJ_per_mol": 22}]}, "its_clusters_with_outer_waters": [{"hydrogen_bonds_given_to_the_outer_waters": 6, "hydrogen_bonds_taken_from_them": 3, "ωB97M-V_charge_on_them_e": 0.09, "B3LYP-D4_bonds_to_the_centre_Å": {"ring N of C₃H₄N₂": [2.452], "OH": [2.269], "H₂O": [2.564, 2.653]}, "ωB97M-V_chemical_potential_less_that_with_no_outer_waters_kJ_per_mol": -6.4}], "the_first_cluster's_B3LYP-D4_atoms_Å": "Pb 0.000 0.000 0.000; C -0.191 1.838 -4.270; C 0.453 1.125 -3.286; N -0.350 1.095 -2.165; C -1.451 1.775 -2.461; N -1.389 2.239 -3.724; H 0.095 2.090 -5.287; H 1.426 0.643 -3.309; H -2.297 1.941 -1.797; O 1.267 -1.674 -0.863; O -1.831 -1.525 -1.166; O 2.225 1.240 -0.290; H -2.125 2.785 -4.201; H 0.756 -2.495 -0.728; H -1.588 -1.556 -2.125; H -2.739 -1.131 -1.155; H 2.793 0.898 -1.027; H 1.974 2.152 -0.567; O 4.713 -3.325 -1.779; H 4.624 -4.277 -1.621; H 4.385 -2.894 -0.949; O -3.503 3.597 -5.086; H -3.268 4.251 -5.764; H -4.176 4.033 -4.539; O 1.408 3.765 -1.162; H 1.312 3.636 -2.120; H 0.497 3.876 -0.849; O 0.718 -3.398 -4.436; H 1.467 -2.942 -3.969; H 0.625 -4.253 -3.988; O -4.330 -0.438 -1.477; H -4.261 -0.540 -2.463; H -4.332 0.518 -1.319; O -0.660 -3.853 -0.307; H -0.777 -4.535 -0.985; H -1.239 -3.109 -0.593; O 2.618 -1.991 -3.076; H 2.054 -1.864 -2.246; H 3.354 -2.568 -2.769; O -1.231 -1.594 -3.853; H -0.753 -0.773 -4.054; H -0.586 -2.314 -4.081; O -3.955 -0.960 -4.112; H -3.010 -1.224 -4.122; H -4.033 -0.225 -4.765; O 3.597 -2.009 0.361; H 2.699 -1.850 -0.063; H 3.988 -1.128 0.461; O 3.866 0.356 -2.312; H 3.896 1.007 -3.030; H 3.448 -0.447 -2.709; O -4.289 1.061 -5.973; H -4.007 1.965 -5.709; H -3.816 0.881 -6.800"}], "run_times": ["a search by a learned potential (OrbMol-v2, with a cheap continuum), with single points by B3LYP-D4 in C-PCM water in PySCF, 4 runs (3 to 25 atoms): 18 to 587 s each on 8 vCPUs (AMD EPYC).", "relaxation of the likeliest forms by B3LYP-D4 in C-PCM water, in PySCF, 6 runs (13 to 27 atoms): 160 to 742 s each on 8 vCPUs (AMD EPYC, Intel Xeon).", "a search by a learned potential (OrbMol-v2, with a cheap continuum), with single points and forces by B3LYP-D4 in C-PCM water in PySCF, 3 runs (22 to 27 atoms): 365 to 751 s each on 8 vCPUs (AMD EPYC).", "relaxation of the likeliest forms by B3LYP-D4 in C-PCM water, in PySCF, 2 runs (3 to 8 atoms): 17 to 31 s each on 4 vCPUs (AMD EPYC).", "vibrations by B3LYP-D4 in C-PCM water, in PySCF, 6 runs (3 to 13 atoms): 5 to 364 s each on 4 vCPUs (AMD EPYC, Intel Xeon).", "def2-TZVPD single points in PySCF, in four functionals in SMD water, and in ωB97M-V also in C-PCM and a vacuum, 16 runs (3 to 22 atoms): 11 to 657 s each on 4 vCPUs (AMD EPYC, Intel Xeon).", "vibrations by B3LYP-D4 in C-PCM water, in PySCF, 4 runs (16 to 19 atoms): 171 to 291 s each on 16 vCPUs (AMD EPYC, Intel Xeon).", "a search for forms with more bound waters by a learned potential (OrbMol-v2, with a cheap continuum), with single points by B3LYP-D4 in C-PCM water in PySCF, 2 runs (22 to 24 atoms): 85 to 129 s each on 8 vCPUs (AMD EPYC).", "a search of outer waters by a learned potential (OrbMol-v2, with a cheap continuum), 11 runs (44 to 58 atoms): 441 to 1,258 s each on 32 vCPUs (AMD EPYC, Intel Xeon).", "relaxation with outer waters by B3LYP-D4 in C-PCM water, in PySCF, 11 runs (44 to 58 atoms): 346 to 1,515 s each on 16 vCPUs (AMD EPYC, Intel Xeon).", "def2-TZVPD single points in PySCF, in three functionals in SMD water, 7 runs (44 to 55 atoms): 520 to 994 s each on 16 vCPUs (AMD EPYC, Intel Xeon).", "def2-TZVPD single points in PySCF, in three functionals in SMD water, 4 runs (54 to 58 atoms): 726 to 874 s each on 32 vCPUs (AMD EPYC).", "vibrations with outer waters by B3LYP-D4 in C-PCM water, in PySCF, 9 runs (44 to 55 atoms): 1,259 to 2,889 s each on 32 vCPUs (AMD EPYC, Intel Xeon)."]}